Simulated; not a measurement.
{"formula": "MnRuAs2", "space_group": "Pmn2_1", "property": "relaxed structure and formation energy", "method": {"name": "r²SCAN", "program": "dft", "known_error": "On magnetic metals in our tests, it missed measured formation enthalpies by 0.08 eV per atom and volumes by 2% on average. Its competing phases and elements may have used any of our builds. Put on one zero, their energies agreed within 0.13 meV per atom in nine of ten, but about one magnetic run in fifty ended in another state."}, "notes": ["A learned potential took the relaxation's first steps, and DFT finished it. No distortion of lower symmetry was looked for, except any that an order of spins or orbitals brings, so the crystal may be unstable against one.", "The hull is built from a list of measured and predicted phases of these elements, in the same method. Most of those were relaxed by a learned potential and then loosely by DFT, which in a few left the potential's cell as it was.", "In our tests the cohesive energies of 22 transition metals missed by 0.4 eV per atom on average, and a compound carries its elements' errors in proportion.", "The states at the Fermi level are averaged over about 0.1 eV.", "A label such as As1 counts that element's sites, in the structure's order.", "Our list of phases has no other structure of this formula, so none was compared.", "r²SCAN can give a metal moments that are too large, or that the real one lacks, and can choose the wrong order."], "values": {"formation_energy_eV_per_atom": -0.372, "energy_above_hull_meV_per_atom": 54, "cohesive_energy_eV_per_atom": 4.19, "band_gap_eV": 0.0, "states_at_fermi_level_per_eV_per_atom": 0.46, "unenhanced_sommerfeld_coefficient_mJ_per_K2_per_mol_of_atoms": 1.09, "density_g_per_cm3": 8.08, "volume_Å3_per_atom": 15.71, "magnetic_order": "ferromagnetic", "kind_of_order_is_decided_in_this_method": true, "net_moment_μB_per_formula_unit": 3.17, "dimensions_of_bonding": 3, "is_polar": true, "nearest_neighbours_Å": {"Mn–As": 2.43, "Ru–As": 2.47}, "neighbours": {"Mn": "6 As (1 at 2.43, 3 at 2.57 and 2 at 2.59 Å) and 4 Ru (1 at 2.77, 1 at 2.91 and 2 at 3.06 Å) [MnAs₆ octahedron, angles 72 to 105°]", "Ru": "6 As at 2.47 to 2.64 Å and 4 Mn (1 at 2.77, 1 at 2.91 and 2 at 3.06 Å) [RuAs₆ octahedron, angles 73 to 105°]", "As1": "3 Ru (1 at 2.47 and 2 at 2.49 Å) and 3 Mn (1 at 2.57 and 2 at 2.59 Å)", "As2": "3 Mn (1 at 2.43 and 2 at 2.57 Å) and 3 Ru (2 at 2.57 and 1 at 2.64 Å)"}, "shortest_distances_of_other_pairs_Å": {"Mn–Mn": 3.7, "Ru–Ru": 3.7}, "lowest_mixture_of_other_formulas": [{"formula": "RuAs2", "space_group": "Pnnm", "share_of_atoms": 0.45, "formation_energy_eV_per_atom": -0.451, "structure_is_from": "the Materials Project"}, {"formula": "MnRuAs", "space_group": "P-62m", "share_of_atoms": 0.3, "formation_energy_eV_per_atom": -0.387, "structure_is_from": "the Materials Project"}, {"formula": "Mn3As2", "space_group": "Ibam", "share_of_atoms": 0.25, "formation_energy_eV_per_atom": -0.43, "structure_is_from": "our own calculations"}], "energy_above_that_mixture_meV_per_atom": 54}, "structure": {"cell": {"a": 3.698, "b": 5.541, "c": 6.134}, "sites": [["Mn", "2a", 0, 0.238, 0], ["Ru", "2a", 0, 0.7515, 0.1024], ["As", "2a", 0, 0.0651, 0.3881], ["As", "2a", 0, 0.544, 0.7154]], "relaxed_in": "r²SCAN", "before_relaxation": {"source": "a calculated one, made by putting other elements into a structure from the Materials Project or the Crystallography Open Database and relaxing it with the learned potential PET-OMat", "space_group": "Pmn2_1", "cell": {"a": 3.689, "b": 5.484, "c": 6.107}, "sites": [["Mn", "2a", 0, 0.243, 0], ["Ru", "2a", 0, 0.7474, 0.1018], ["As", "2a", 0, 0.0589, 0.3885], ["As", "2a", 0, 0.5512, 0.7143]]}}, "notes_on_the_results": {"notes": ["Through its 6 As, Mn shares faces with 2 Ru, edges with 2 Mn and 4 Ru, and corners with 8 Mn (Mn–As–Mn 119 to 134°) and 4 Ru. Through its 6 As, Ru shares faces with 2 Mn, edges with 4 Mn and 2 Ru, and corners with 4 Mn and 8 Ru (Ru–As–Ru 121 to 132°).", "The formation energy is relative to antiferromagnetic δ-Mn (lower in r²SCAN than its usual form), hcp Ru and black As (not its usual form)."]}, "run_times": {"relaxation_and_ground_state": ["r²SCAN single point, 13 runs (spin-polarised): from 15 s (8 atoms, 72 k-points) to 6.2 min (32 atoms, 126 k-points, light settings) on 4 vCPUs, summing to 23 min.", "r²SCAN single point, 4 runs (spin-polarised): from 11 s (8 atoms, 400 k-points, light settings) to 22 s (16 atoms, 192 k-points, light settings) on 16 vCPUs, summing to 69 s.", "r²SCAN single point, 2 runs (spin-polarised): 4 s (16 atoms, 350 k-points) and 4 s (32 atoms, 96 k-points, light settings) on one H100 GPU.", "r²SCAN relaxation, 3 runs (spin-polarised): from 50 s (8 atoms, 320 k-points, 7 steps) to 3.3 min (16 atoms, 150 k-points, 6 steps) on 4 vCPUs, summing to 5.4 min.", "r²SCAN single point with band energies (8 atoms, 700 k-points, bands at 305 k-points, spin-polarised): 1.9 min on 4 vCPUs (Intel Xeon 6975P-C).", "Together these used 2.3 vCPU-hours and 8 s of an H100."]}}